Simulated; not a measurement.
{"material": "amorphous SiO₂/largely crystalline HfO₂ with an oxide layer of 50% Be and 50% Sn", "family": "dipole layers between amorphous silica and largely crystalline hafnia", "design": {"dopant": "Sn", "codopant": "Be", "share": 50}, "added_cations_1e14_per_cm2": {"Be": 3.63, "Sn": 3.63}, "method": "Learned potentials made this structure. NEP89 quenched the two films, and PET-MAD relaxed them, and then, with every mass set to 25 u, melted the middle of the stack at 5000 K, held it at 3200 K for 4.5 ps, cooled it to 1400 K in 9 ps and then to 100 K, and relaxed it. r²SCAN at 500 eV (PAW, Γ point, dipole correction) then relaxed it for up to 12 steps, towards 0.12 eV/Å. Atoms tagged 0 stayed where the potentials put them, and those tagged 2 moved as one body. The undoped stacks' and crystalline oxides' values were calculated beforehand in the DFT code, with the same PAW files. A threshold shift is the vacuum step of a blank, which is the same stack with a layer of HfO₂, less this stack's.", "check_against_measurements": "This method missed its check: for six elements, differences between mean shifts were 0.32 V off, where 0.25 was allowed and predicting no change gives 0.44. That supports a large change's direction, and not its size. The other quantities are unchecked. No measured shift was compared for Be. No measured shift was compared for Sn.", "limits": "There is no silicon channel, gate metal or fixed charge, and the layer was put at the interface by hand. The potentials have no explicit long-range electrostatics. PET-MAD's energies favour large dipoles more than r²SCAN's do, so it probably exaggerates differences between layers. The slab's free faces can set its gap. The melt's height is fixed by an assumed volume for each oxide, which the added thickness mostly repeats.", "note": "This is one small glass. Its step scatters from glass to glass by 0.6 to 1.2 V, depending on the layer, so only the mean of many is a prediction. A state's shares are as the DFT code divides it among the atoms, and another division would give other shares.", "zero_of_the_shifts": "The blank only adds HfO₂ to HfO₂, which should shift nothing, yet its vacuum step lies 0.26 ± 0.05 V from that of the stack with no layer, for an unknown cause. So the zero of these shifts is unsure by about that much, and those from the blank were mostly more negative than the measured ones.", "threshold_shift_of_all_cells_V": {"mean": -0.002, "standard_error": 0.074, "cells": 120, "mean_from_the_stack_with_no_layer": 0.257}, "r2SCAN": {"vacuum_step_hafnia_less_silica_eV": -0.873, "slab_gap_eV": 2.592, "highest_filled_state_shares": {"O": 0.93, "Si": 0.03, "Hf": 0.0, "Be": 0.03, "Sn": 0.0}, "lowest_empty_state_shares": {"O": 0.55, "Si": 0.02, "Hf": 0.04, "Be": 0.01, "Sn": 0.38}, "threshold_shift_V": -0.817, "largest_force_left_eV_per_angstrom": 1.425, "dopants": {"Be": {"effective_coordination_number": 3.27, "oxygen_bond_angstrom": 1.56, "share_of_its_oxygens_on_Si": 0.8, "share_of_its_oxygens_on_Hf": 0.1}, "Sn": {"effective_coordination_number": 4.11, "oxygen_bond_angstrom": 1.979, "share_of_its_oxygens_on_Si": 0.33, "share_of_its_oxygens_on_Hf": 0.53}}, "Si_O_Si_bridges": 42, "oxygens_on_one_Si": 12, "O_O_bonds": 0}, "structure_from_the_learned_potentials": {"cell_angstrom": [10.5, 10.5, 28.0], "elements": "O O O O O O O O O Si O O Si Si O Si Si Si O O O O O O O Si O O O O O Si O O O O O O O O O O Si Si Si O Si O O O Si O O O Si Si O O Si Si Si O Si O Si Si O O Si O Si Si O Hf O O O O O O O Hf Hf O O O Hf Hf O Hf O O O Hf Hf O Hf O O O Hf O O O O O O Hf O O O O Hf O O Hf O Hf Hf O O O O Hf O Hf O O O O O Hf O Hf Hf O Hf Hf O Hf O Hf O O O Be O O Be Sn O Be O O O Sn Sn Sn Be O O O O O", "tags": "10010001001010111010110111011000110111100011001000000010111011111011000022212112122111212112221111111212121121222111112212211211122222122122212211111111111111111111", "positions_angstrom": [[2.111, 2.643, 9.925], [7.977, 2.748, 6.653], [0.426, 9.484, 7.235], [2.77, 0.644, 12.562], [2.584, 2.646, 5.525], [4.185, 0.449, 5.986], [9.515, 9.741, 5.048], [1.665, 5.35, 9.708], [2.039, 4.202, 7.552], [7.746, 1.691, 7.848], [0.313, 10.279, 12.076], [6.371, 1.012, 7.392], [2.578, 1.21, 9.282], [0.568, 9.525, 5.609], [4.327, 2.609, 12.656], [5.293, 5.035, 9.432], [3.117, 7.863, 13.275], [9.56, 9.828, 8.023], [6.55, 10.372, 9.901], [1.297, 8.131, 5.111], [8.414, 6.237, 9.938], [4.171, 0.791, 9.441], [8.597, 4.931, 5.411], [5.547, 6.24, 10.427], [7.65, 2.159, 9.397], [1.569, 4.018, 10.686], [0.085, 3.268, 6.023], [9.4, 8.167, 11.637], [5.007, 3.732, 10.367], [8.351, 9.051, 7.267], [9.152, 0.88, 7.853], [5.559, 10.349, 6.644], [2.457, 4.361, 11.967], [2.308, 8.592, 12.043], [2.138, 6.81, 7.287], [1.897, 10.494, 10.115], [9.786, 9.481, 9.557], [6.537, 1.938, 11.677], [4.353, 3.918, 17.098], [9.245, 4.48, 7.995], [2.243, 1.184, 7.678], [7.773, 6.522, 7.362], [8.321, 6.98, 11.41], [5.395, 7.574, 11.284], [9.147, 3.828, 6.487], [1.614, 5.299, 5.229], [5.575, 3.222, 11.789], [8.038, 7.598, 5.026], [1.598, 0.23, 5.276], [6.657, 4.666, 8.622], [1.607, 3.85, 6.033], [4.051, 5.562, 8.545], [10.165, 6.702, 6.391], [6.602, 9.758, 5.505], [7.34, 1.092, 10.582], [1.216, 6.734, 5.952], [9.736, 4.024, 17.376], [6.951, 7.84, 11.649], [5.089, 9.932, 9.387], [2.69, 1.112, 6.108], [6.491, 0.628, 14.703], [4.539, 7.363, 12.609], [9.616, 9.686, 11.156], [4.676, 8.744, 10.397], [1.897, 10.114, 11.719], [8.066, 5.465, 8.543], [6.222, 4.322, 12.745], [8.536, 0.372, 11.361], [8.619, 6.443, 5.99], [5.19, 9.317, 7.876], [2.451, 5.576, 8.3], [8.099, 9.102, 5.656], [5.582, 3.961, 21.157], [4.113, 7.462, 22.544], [2.817, 2.215, 22.919], [0.055, 9.53, 15.53], [5.259, 9.211, 22.97], [6.983, 5.705, 19.235], [1.776, 3.885, 17.297], [8.112, 3.963, 20.967], [9.446, 2.198, 19.244], [6.699, 5.711, 21.448], [1.448, 2.214, 21.444], [4.243, 2.198, 19.1], [1.312, 0.442, 17.598], [1.696, 2.297, 19.319], [1.45, 9.213, 21.442], [0.394, 5.687, 17.705], [0.01, 2.211, 22.971], [2.917, 0.522, 18.813], [9.527, 5.723, 19.207], [2.818, 9.216, 22.917], [2.816, 5.717, 22.918], [4.112, 0.461, 22.547], [8.312, 3.991, 18.886], [6.931, 2.274, 19.321], [3.161, 3.994, 18.903], [5.926, 9.772, 15.526], [6.2, 2.139, 15.332], [5.306, 0.329, 13.563], [5.843, 9.027, 17.494], [2.862, 7.463, 20.96], [1.774, 9.126, 19.282], [5.257, 5.711, 22.97], [6.949, 3.882, 17.366], [8.067, 5.714, 22.923], [9.447, 9.357, 18.68], [5.653, 2.295, 17.614], [0.332, 3.964, 21.158], [9.184, 1.145, 17.013], [0.333, 7.464, 21.157], [0.011, 9.213, 22.97], [9.363, 7.463, 22.55], [1.779, 7.351, 17.318], [6.982, 9.149, 19.286], [5.753, 5.722, 17.431], [9.773, 7.289, 17.275], [0.515, 8.996, 17.385], [4.111, 3.961, 22.548], [8.113, 0.463, 20.965], [4.205, 9.447, 18.635], [8.069, 2.215, 22.925], [8.114, 7.462, 20.965], [0.29, 2.28, 17.748], [4.261, 5.683, 18.996], [6.7, 2.213, 21.45], [6.597, 0.486, 17.567], [0.512, 4.92, 14.548], [4.565, 7.421, 17.233], [2.862, 0.463, 20.961], [5.584, 0.463, 21.158], [9.365, 0.462, 22.548], [0.334, 0.463, 21.154], [1.448, 5.715, 21.444], [3.159, 7.494, 18.768], [5.259, 2.212, 22.974], [6.7, 9.213, 21.447], [8.216, 0.53, 18.828], [5.586, 7.462, 21.156], [9.362, 3.962, 22.551], [8.068, 9.215, 22.922], [8.401, 7.465, 18.837], [2.86, 3.963, 20.963], [0.01, 5.713, 22.972], [0.042, 3.844, 11.285], [1.945, 5.302, 14.224], [2.331, 6.659, 13.889], [0.793, 2.099, 15.54], [4.148, 1.083, 12.839], [9.797, 0.767, 15.148], [3.777, 1.316, 16.739], [3.242, 3.652, 12.972], [1.722, 5.647, 19.276], [8.584, 5.884, 12.566], [8.036, 0.463, 14.296], [9.89, 4.509, 13.043], [6.909, 3.988, 14.581], [2.791, 2.809, 15.89], [4.762, 9.613, 14.47], [7.072, 7.421, 17.33], [3.021, 4.059, 14.435], [6.12, 5.484, 15.456], [8.686, 3.292, 14.095], [3.505, 8.915, 14.428]]}, "structure_after_r2SCAN": {"cell_angstrom": [10.5, 10.5, 28.0], "elements": "O O O O O O O O O Si O O Si Si O Si Si Si O O O O O O O Si O O O O O Si O O O O O O O O O O Si Si Si O Si O O O Si O O O Si Si O O Si Si Si O Si O Si Si O O Si O Si Si O Hf O O O O O O O Hf Hf O O O Hf Hf O Hf O O O Hf Hf O Hf O O O Hf O O O O O O Hf O O O O Hf O O Hf O Hf Hf O O O O Hf O Hf O O O O O Hf O Hf Hf O Hf Hf O Hf O Hf O O O Be O O Be Sn O Be O O O Sn Sn Sn Be O O O O O", "tags": "10010001001010111010110111011000110111100011001000000010111011111011000022212112122111212112221111111212121121222111112212211211122222122122212211111111111111111111", "positions_angstrom": [[2.052, 2.633, 9.89], [7.977, 2.748, 6.653], [0.426, 9.484, 7.235], [2.566, 0.542, 12.743], [2.584, 2.646, 5.525], [4.185, 0.449, 5.986], [9.515, 9.741, 5.048], [1.653, 5.342, 9.708], [2.039, 4.202, 7.552], [7.746, 1.691, 7.848], [0.195, 10.178, 12.17], [6.371, 1.012, 7.392], [2.517, 1.182, 9.294], [0.568, 9.525, 5.609], [4.189, 2.263, 12.184], [5.282, 5.027, 9.45], [2.962, 7.754, 13.203], [9.56, 9.828, 8.023], [6.506, 10.358, 9.888], [1.297, 8.131, 5.111], [8.41, 6.23, 9.918], [4.091, 0.722, 9.476], [8.597, 4.931, 5.411], [5.352, 6.141, 10.616], [7.64, 2.159, 9.383], [1.414, 3.976, 10.604], [0.085, 3.268, 6.023], [9.389, 8.083, 11.638], [5.011, 3.638, 10.235], [8.351, 9.051, 7.267], [9.152, 0.88, 7.853], [5.559, 10.349, 6.644], [2.243, 4.21, 11.986], [2.206, 8.495, 11.928], [2.138, 6.81, 7.287], [1.788, 10.539, 10.195], [9.811, 9.391, 9.536], [6.618, 1.899, 11.668], [4.257, 3.609, 16.835], [9.245, 4.48, 7.995], [2.243, 1.184, 7.678], [7.773, 6.522, 7.362], [8.291, 6.919, 11.4], [5.384, 7.595, 11.296], [9.147, 3.828, 6.487], [1.614, 5.299, 5.229], [5.513, 3.066, 11.662], [8.038, 7.598, 5.026], [1.598, 0.23, 5.276], [6.657, 4.666, 8.622], [1.607, 3.85, 6.033], [4.051, 5.562, 8.545], [10.165, 6.702, 6.391], [6.602, 9.758, 5.505], [7.343, 1.058, 10.539], [1.216, 6.734, 5.952], [9.541, 3.618, 16.906], [6.948, 7.832, 11.54], [5.052, 9.904, 9.384], [2.69, 1.112, 6.108], [6.314, 0.214, 14.274], [4.654, 7.794, 12.753], [9.575, 9.589, 11.122], [4.639, 8.676, 10.336], [1.777, 10.051, 11.773], [8.066, 5.465, 8.543], [5.946, 4.131, 12.746], [8.568, 0.331, 11.235], [8.619, 6.443, 5.99], [5.19, 9.317, 7.876], [2.451, 5.576, 8.3], [8.099, 9.102, 5.656], [5.32, 3.576, 20.693], [3.85, 7.077, 22.08], [2.554, 1.83, 22.455], [-0.113, 9.047, 15.057], [4.997, 8.826, 22.506], [6.709, 5.237, 18.761], [1.596, 3.411, 16.82], [7.849, 3.578, 20.503], [9.184, 1.802, 18.77], [6.436, 5.326, 20.984], [1.186, 1.829, 20.98], [3.987, 1.787, 18.687], [1.108, 0.063, 17.092], [1.43, 1.901, 18.865], [1.187, 8.828, 20.978], [0.176, 5.298, 17.19], [-0.252, 1.826, 22.507], [2.684, 0.148, 18.364], [9.264, 5.334, 18.69], [2.555, 8.831, 22.453], [2.553, 5.332, 22.454], [3.85, 0.076, 22.083], [8.087, 3.607, 18.402], [6.67, 1.937, 18.838], [2.931, 3.61, 18.455], [5.849, 9.297, 15.027], [5.929, 1.694, 14.904], [5.209, -0.096, 13.07], [5.594, 8.66, 17.023], [2.6, 7.078, 20.496], [1.507, 8.752, 18.822], [4.995, 5.326, 22.506], [6.846, 3.392, 16.727], [7.804, 5.329, 22.46], [9.217, 8.966, 18.244], [5.391, 1.901, 17.177], [0.07, 3.579, 20.694], [8.99, 0.651, 16.544], [0.071, 7.079, 20.693], [-0.252, 8.828, 22.506], [9.101, 7.078, 22.086], [1.558, 6.969, 16.86], [6.736, 8.792, 18.831], [5.441, 5.384, 17.066], [9.554, 6.916, 16.813], [0.299, 8.595, 16.946], [3.849, 3.576, 22.084], [7.85, 0.078, 20.501], [3.962, 9.08, 18.2], [7.806, 1.83, 22.461], [7.851, 7.077, 20.502], [0.032, 1.866, 17.308], [3.953, 5.364, 18.646], [6.437, 1.828, 20.986], [6.356, 0.101, 17.105], [0.544, 4.719, 14.182], [4.316, 7.054, 16.827], [2.6, 0.078, 20.497], [5.322, 0.078, 20.694], [9.102, 0.076, 22.084], [0.071, 0.078, 20.69], [1.185, 5.33, 20.98], [2.906, 7.139, 18.335], [4.996, 1.827, 22.51], [6.438, 8.828, 20.983], [7.963, 0.126, 18.36], [5.324, 7.077, 20.692], [9.1, 3.577, 22.087], [7.806, 8.83, 22.458], [8.186, 7.105, 18.374], [2.597, 3.578, 20.499], [-0.253, 5.328, 22.508], [-0.124, 3.809, 11.11], [1.948, 4.911, 13.514], [2.498, 6.291, 13.467], [0.499, 1.7, 15.017], [4.051, 0.797, 12.62], [9.635, 0.262, 14.669], [3.553, 0.951, 16.336], [3.134, 3.226, 12.689], [1.431, 5.225, 18.792], [8.447, 5.786, 12.517], [7.864, 0.12, 13.854], [9.661, 4.307, 12.925], [6.716, 3.646, 14.558], [2.416, 2.246, 15.386], [4.757, 8.959, 13.873], [6.838, 7.081, 16.925], [3.012, 3.583, 14.149], [5.878, 5.256, 15.149], [8.489, 3.08, 13.905], [3.267, 8.775, 14.394]]}, "run_times": ["melt and quench of 2 cells with the learned potential PET-MAD, 64 runs (164 atoms): 2,167 to 7,486 s each on 4 vCPUs (AMD EPYC, Intel Xeon).", "r²SCAN relaxation, 128 runs (164 atoms): 135 to 988 s each on 16 vCPUs (AMD EPYC, Intel Xeon).", "HSE06 single point, 4 runs (164 atoms): 730 to 1,393 s each on 16 vCPUs (AMD EPYC, Intel Xeon)."]}